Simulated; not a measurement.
{"formula": "CaZrO3", "space_group": "P4/mbm", "property": "effective masses", "method": {"name": "r²SCAN without spin–orbit coupling or phonons, as the bare bands' conductivity masses, averaged over each edge's carriers at 300 K", "program": "The DFT code and BoltzTraP2 26.3.1", "known_error": "In our tests against HSE06 with spin–orbit coupling, r²SCAN's mean masses were 8% off for the electrons of 12 semiconductors and 13% off for the holes of nine, which were mostly too light."}, "notes": ["A carrier's mass is the harmonic mean over directions.", "The distance to the next band is the least at one k-point, among the states within 0.1 eV of the edge.", "The remaining notes are on the crystal's structure and ground state.", "The gap in r²SCAN is typically 20 to 30% too narrow, by our tests."], "structure": {"cell": {"a": 5.656, "c": 4.126}, "sites": [["Ca", "2c", 0, 0.5, 0.5], ["Zr", "2a", 0, 0, 0], ["O", "2b", 0, 0, 0.5], ["O", "4g", 0.1743, 0.6743, 0]], "relaxed_in": "r²SCAN", "starting_structure": "a calculated one from the Alexandria database"}, "values": {"electron_mass_mₑ": 0.58, "electron_masses_by_direction_mₑ": {"in the ab plane": 0.77, "along c": 0.39}, "electron_density_of_states_mass_mₑ": 1.1, "effective_density_of_conduction_states_at_300_K_per_cm3": 3e+19, "conduction_bottom_at": "Γ", "distance_to_the_next_conduction_band_eV": 0.0, "hole_mass_mₑ": 1.3, "hole_masses_by_direction_mₑ": {"in the ab plane": 0.96, "along c": 5.6}, "hole_density_of_states_mass_mₑ": 3.5, "effective_density_of_valence_states_at_300_K_per_cm3": 1.6e+20, "valence_top_at": "Γ", "distance_to_the_next_valence_band_eV": 0.0}, "ground_state": {"method": "r²SCAN", "program": "dft", "energy_above_hull_meV_per_atom": 80, "magnetic_order": "none"}, "notes_on_the_results": {"notes": ["Two bands meet at the conduction bottom, to within 5 meV.", "Two bands meet at the valence top, to within 5 meV.", "The remaining notes are on the crystal's structure and ground state.", "The crystal lies 80 meV per atom above another structure of this formula, a measured one (COD 1532747) in space group Pnma."]}, "run_times": {"this_property": ["r²SCAN single point with band energies (10 atoms, 72 k-points, bands at 54 k-points): 8 s on 4 vCPUs (AMD EPYC).", "r²SCAN single point with band energies, 5 runs (10 atoms, 72 k-points): from 5 s (bands at 243 k-points) to 8 s (bands at 320 k-points) on 16 vCPUs, summing to 31 s.", "BoltzTraP2, band interpolation and Boltzmann transport (10 atoms, 6 bands, 764 irreducible k-points): 23 s on 4 vCPUs (Intel Xeon).", "Together these used 10 vCPU-minutes."]}}